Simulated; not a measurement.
{"series": "A molecule breaks one of a surface atom's bonds (the etchant: H₃PO₄; the proton's relay: none; the surface: α-cristobalite SiO₂(101) with 4.9 single silanols per nm²; the site: 1; the atom's end groups at first: (OH); the kind of bond: one to the solid; the earlier steps' gas: H₂O)", "what_changes": "the number of earlier steps on that atom", "about": "These values are gathered from the members' own records, and the series may have further members that aren't given here. A pair of members is compared in the methods that have both. The methods disagree on it if two put it in opposite orders, each by more than any stated margin, and it's otherwise too close to tell if one is within that margin. Signs are counted likewise. A percentage is null where the mean size is within the margin. Agreement between methods doesn't show that they're right.", "quantities": [{"quantity": "the largest rise on the whole way from the reactants to the products, any desorption included, in eV", "methods_and_checks": ["Plane-wave PAW DFT on slabs in VASP 6.6.1, with no zero-point terms. A learned potential proposed the structures, r²SCAN+rVV10 converged them, and any other method is a single point on those. Where 17 saddles from the same search were set against experiments, mostly for small molecules on silicon and metals, r²SCAN+rVV10's energy from the gas was off by 0.38 eV on average (70% of their mean size), and too low in 16. Against seven measured activation energies of eliminations from silanes, halodisilanes and germanes in the gas, r²SCAN+rVV10 with zero-point terms was off by 0.18 eV on average (8%), and missed our mark on the changes between like reactions (0.28 eV off, or about 100% of their mean size). On those molecules ωB97M-V (7%) and CCSD(T) (5%) met our marks. The highest step of one atom's removal didn't predict the measured activation energies of eight whole etches of Si and SiO₂, and missed our mark. Three of those, all by halogens or their atoms, had a stage for which no path to a stable product was found, and the other five were off by 0.8 eV on average (about 80%). These checks, and any counts of repeated searches, are from calculations in our DFT code, another code. The quickest 26 of 28 steps that were searched afresh in both codes had the same sort of outcome, though in one a search found only a part of the path. Their r²SCAN+rVV10 barriers and other energies differed by a mean 0.018 eV (under 2%), and by at most 0.05 eV but for two reaction energies (0.13 and 0.28 eV), whose searches probably found different products. The other 2 weren't compared. RPBE has no dispersion term, so can put a state that dispersion binds, as it does a large adsorbed molecule, far too high. The methods' agreement is therefore also counted without it. A value “on a cluster” is a hybrid's on the slab, corrected to the named method on a cluster that is cut from it, and so isn't independent of that hybrid's."], "members": [{"member": "0, (*O)₃Si(OH), bond to *O (a back bond)", "r²SCAN+rVV10": 1.3, "CCSD(T) on a cluster": 1.37, "HSE06-D3(BJ)": 1.34, "rev-vdW-DF2": 1.33, "RPBE": 1.77, "ωB97M-V on a cluster": 1.3}, {"member": "2, (*O)Si(OH)₃, bond to *O (a back bond)", "note": "In r²SCAN+rVV10 its surface after the step lies 0.18 eV above the lowest product found, so a better way to the gas may need up to that much less.", "r²SCAN+rVV10": 1.94, "CCSD(T) on a cluster": 2.0, "HSE06-D3(BJ)": 1.97, "rev-vdW-DF2": 1.82, "RPBE": 2.14, "ωB97M-V on a cluster": 1.93}], "agreement": {"margin": 0.03, "all methods but CCSD(T) on a cluster and RPBE and ωB97M-V on a cluster": {"on_each_member's_sign": {"agree": 2, "disagree": 0}, "on_each_pair's_order": {"agree": 1, "disagree": 0}}, "all methods": {"on_each_member's_sign": {"agree": 2, "disagree": 0}, "on_each_pair's_order": {"agree": 1, "disagree": 0}}, "HSE06-D3(BJ) against r²SCAN+rVV10": {"on_each_member's_sign": {"agree": 2, "disagree": 0}, "on_each_pair's_order": {"agree": 1, "disagree": 0}, "mean_difference": 0.035, "mean_absolute_difference_as_percent_of_the_mean_size": 2.2, "mean_absolute_difference_in_changes_between_members_as_percent_of_their_mean_size": 1.6}, "rev-vdW-DF2 against r²SCAN+rVV10": {"on_each_member's_sign": {"agree": 2, "disagree": 0}, "on_each_pair's_order": {"agree": 1, "disagree": 0}, "mean_difference": -0.045, "mean_absolute_difference_as_percent_of_the_mean_size": 4.6, "mean_absolute_difference_in_changes_between_members_as_percent_of_their_mean_size": 23.4}, "CCSD(T) on a cluster against r²SCAN+rVV10": {"on_each_member's_sign": {"agree": 2, "disagree": 0}, "on_each_pair's_order": {"agree": 1, "disagree": 0}, "mean_difference": 0.065, "mean_absolute_difference_as_percent_of_the_mean_size": 4.0, "mean_absolute_difference_in_changes_between_members_as_percent_of_their_mean_size": 1.6}, "RPBE against r²SCAN+rVV10": {"on_each_member's_sign": {"agree": 2, "disagree": 0}, "on_each_pair's_order": {"agree": 1, "disagree": 0}, "mean_difference": 0.335, "mean_absolute_difference_as_percent_of_the_mean_size": 20.7, "mean_absolute_difference_in_changes_between_members_as_percent_of_their_mean_size": 42.2}, "ωB97M-V on a cluster against r²SCAN+rVV10": {"on_each_member's_sign": {"agree": 2, "disagree": 0}, "on_each_pair's_order": {"agree": 1, "disagree": 0}, "mean_difference": -0.005, "mean_absolute_difference_as_percent_of_the_mean_size": 0.3, "mean_absolute_difference_in_changes_between_members_as_percent_of_their_mean_size": 1.6}}}, {"quantity": "the adsorption energy, in eV", "methods_and_checks": ["Plane-wave PAW DFT on slabs in VASP 6.6.1, with no zero-point terms. A learned potential proposed the structures, r²SCAN+rVV10 converged them, and any other method is a single point on those. Where 17 saddles from the same search were set against experiments, mostly for small molecules on silicon and metals, r²SCAN+rVV10's energy from the gas was off by 0.38 eV on average (70% of their mean size), and too low in 16. Against seven measured activation energies of eliminations from silanes, halodisilanes and germanes in the gas, r²SCAN+rVV10 with zero-point terms was off by 0.18 eV on average (8%), and missed our mark on the changes between like reactions (0.28 eV off, or about 100% of their mean size). On those molecules ωB97M-V (7%) and CCSD(T) (5%) met our marks. The highest step of one atom's removal didn't predict the measured activation energies of eight whole etches of Si and SiO₂, and missed our mark. Three of those, all by halogens or their atoms, had a stage for which no path to a stable product was found, and the other five were off by 0.8 eV on average (about 80%). These checks, and any counts of repeated searches, are from calculations in our DFT code, another code. The quickest 26 of 28 steps that were searched afresh in both codes had the same sort of outcome, though in one a search found only a part of the path. Their r²SCAN+rVV10 barriers and other energies differed by a mean 0.018 eV (under 2%), and by at most 0.05 eV but for two reaction energies (0.13 and 0.28 eV), whose searches probably found different products. The other 2 weren't compared. RPBE has no dispersion term, so can put a state that dispersion binds, as it does a large adsorbed molecule, far too high. The methods' agreement is therefore also counted without it. A value “on a cluster” is a hybrid's on the slab, corrected to the named method on a cluster that is cut from it, and so isn't independent of that hybrid's."], "members": [{"member": "0, (*O)₃Si(OH), bond to *O (a back bond)", "r²SCAN+rVV10": -1.35, "CCSD(T) on a cluster": -1.33, "HSE06-D3(BJ)": -1.35, "rev-vdW-DF2": -1.24, "RPBE": -0.62, "ωB97M-V on a cluster": -1.34}, {"member": "2, (*O)Si(OH)₃, bond to *O (a back bond)", "r²SCAN+rVV10": -1.38, "CCSD(T) on a cluster": -1.35, "HSE06-D3(BJ)": -1.38, "rev-vdW-DF2": -1.27, "RPBE": -0.46, "ωB97M-V on a cluster": -1.35}], "agreement": {"margin": 0.03, "all methods but CCSD(T) on a cluster and RPBE and ωB97M-V on a cluster": {"on_each_member's_sign": {"agree": 2, "disagree": 0}, "on_each_pair's_order": {"agree": 0, "disagree": 0, "too_close_to_tell": 1}}, "all methods": {"on_each_member's_sign": {"agree": 2, "disagree": 0}, "on_each_pair's_order": {"agree": 0, "disagree": 0, "too_close_to_tell": 1}}, "HSE06-D3(BJ) against r²SCAN+rVV10": {"on_each_member's_sign": {"agree": 2, "disagree": 0}, "on_each_pair's_order": {"agree": 0, "disagree": 0, "too_close_to_tell": 1}, "mean_difference": 0.0, "mean_absolute_difference_as_percent_of_the_mean_size": 0.0, "mean_absolute_difference_in_changes_between_members_as_percent_of_their_mean_size": null}, "rev-vdW-DF2 against r²SCAN+rVV10": {"on_each_member's_sign": {"agree": 2, "disagree": 0}, "on_each_pair's_order": {"agree": 0, "disagree": 0, "too_close_to_tell": 1}, "mean_difference": 0.11, "mean_absolute_difference_as_percent_of_the_mean_size": 8.1, "mean_absolute_difference_in_changes_between_members_as_percent_of_their_mean_size": null}, "CCSD(T) on a cluster against r²SCAN+rVV10": {"on_each_member's_sign": {"agree": 2, "disagree": 0}, "on_each_pair's_order": {"agree": 0, "disagree": 0, "too_close_to_tell": 1}, "mean_difference": 0.025, "mean_absolute_difference_as_percent_of_the_mean_size": 1.8, "mean_absolute_difference_in_changes_between_members_as_percent_of_their_mean_size": null}, "RPBE against r²SCAN+rVV10": {"on_each_member's_sign": {"agree": 2, "disagree": 0}, "on_each_pair's_order": {"agree": 0, "disagree": 0, "too_close_to_tell": 1}, "mean_difference": 0.825, "mean_absolute_difference_as_percent_of_the_mean_size": 60.4, "mean_absolute_difference_in_changes_between_members_as_percent_of_their_mean_size": null}, "ωB97M-V on a cluster against r²SCAN+rVV10": {"on_each_member's_sign": {"agree": 2, "disagree": 0}, "on_each_pair's_order": {"agree": 0, "disagree": 0, "too_close_to_tell": 1}, "mean_difference": 0.02, "mean_absolute_difference_as_percent_of_the_mean_size": 1.5, "mean_absolute_difference_in_changes_between_members_as_percent_of_their_mean_size": null}}}, {"quantity": "the reaction energy, in eV", "methods_and_checks": ["Plane-wave PAW DFT on slabs in VASP 6.6.1, with no zero-point terms. A learned potential proposed the structures, r²SCAN+rVV10 converged them, and any other method is a single point on those. Where 17 saddles from the same search were set against experiments, mostly for small molecules on silicon and metals, r²SCAN+rVV10's energy from the gas was off by 0.38 eV on average (70% of their mean size), and too low in 16. Against seven measured activation energies of eliminations from silanes, halodisilanes and germanes in the gas, r²SCAN+rVV10 with zero-point terms was off by 0.18 eV on average (8%), and missed our mark on the changes between like reactions (0.28 eV off, or about 100% of their mean size). On those molecules ωB97M-V (7%) and CCSD(T) (5%) met our marks. The highest step of one atom's removal didn't predict the measured activation energies of eight whole etches of Si and SiO₂, and missed our mark. Three of those, all by halogens or their atoms, had a stage for which no path to a stable product was found, and the other five were off by 0.8 eV on average (about 80%). These checks, and any counts of repeated searches, are from calculations in our DFT code, another code. The quickest 26 of 28 steps that were searched afresh in both codes had the same sort of outcome, though in one a search found only a part of the path. Their r²SCAN+rVV10 barriers and other energies differed by a mean 0.018 eV (under 2%), and by at most 0.05 eV but for two reaction energies (0.13 and 0.28 eV), whose searches probably found different products. The other 2 weren't compared. RPBE has no dispersion term, so can put a state that dispersion binds, as it does a large adsorbed molecule, far too high. The methods' agreement is therefore also counted without it. A value “on a cluster” is a hybrid's on the slab, corrected to the named method on a cluster that is cut from it, and so isn't independent of that hybrid's."], "members": [{"member": "0, (*O)₃Si(OH), bond to *O (a back bond)", "note": "It's to the lowest product found, which is at another bond or site than the path. The path's own is -0.13 eV in r²SCAN+rVV10.", "r²SCAN+rVV10": -0.83, "HSE06-D3(BJ)": -0.8, "rev-vdW-DF2": -0.71, "RPBE": 0.08}, {"member": "2, (*O)Si(OH)₃, bond to *O (a back bond)", "note": "It's to the lowest product found. The path's own is +0.56 eV in r²SCAN+rVV10.", "r²SCAN+rVV10": 0.38, "HSE06-D3(BJ)": 0.43, "rev-vdW-DF2": 0.34, "RPBE": -0.22}], "agreement": {"margin": 0.03, "all methods but RPBE": {"on_each_member's_sign": {"agree": 2, "disagree": 0}, "on_each_pair's_order": {"agree": 1, "disagree": 0}}, "all methods": {"on_each_member's_sign": {"agree": 0, "disagree": 2}, "on_each_pair's_order": {"agree": 0, "disagree": 1}}, "HSE06-D3(BJ) against r²SCAN+rVV10": {"on_each_member's_sign": {"agree": 2, "disagree": 0}, "on_each_pair's_order": {"agree": 1, "disagree": 0}, "mean_difference": 0.04, "mean_absolute_difference_as_percent_of_the_mean_size": 6.6, "mean_absolute_difference_in_changes_between_members_as_percent_of_their_mean_size": 1.7}, "rev-vdW-DF2 against r²SCAN+rVV10": {"on_each_member's_sign": {"agree": 2, "disagree": 0}, "on_each_pair's_order": {"agree": 1, "disagree": 0}, "mean_difference": 0.04, "mean_absolute_difference_as_percent_of_the_mean_size": 13.2, "mean_absolute_difference_in_changes_between_members_as_percent_of_their_mean_size": 13.2}, "RPBE against r²SCAN+rVV10": {"on_each_member's_sign": {"agree": 0, "disagree": 2}, "on_each_pair's_order": {"agree": 0, "disagree": 1}, "mean_difference": 0.155, "mean_absolute_difference_as_percent_of_the_mean_size": 124.8, "mean_absolute_difference_in_changes_between_members_as_percent_of_their_mean_size": 124.8}}}]}